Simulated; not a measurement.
{"formula": "Sc2FeAl", "space_group": "P4/mmm", "property": "magnetic ground state among collinear orders", "method": {"name": "r²SCAN", "program": "dft", "known_error": "On metals of V to Ni other than oxides and halides in our tests, it told rightly whether a magnet has a net moment or is an antiferromagnet in 82 of 96, made strong magnets' net moments 14% too large on average, and gave moments to 13 of 22 that have no magnetic order. Its competing phases and elements may have used any of our builds. Put on one zero, their energies agreed within 0.13 meV per atom in nine of ten, but about one magnetic run in fifty ended in another state."}, "notes": ["The moments are spins alone, and a site's is that within a sphere whose radius is about 0.4 of its atom's shortest bond.", "r²SCAN puts the magnetic metals Cr, Fe and Co too low in energy beside many of their compounds, so one that has been made can seem unstable, most of all where that element is among its competing phases.", "Plain r²SCAN's moments in the antiferromagnetic metals that we tested were about right where the measured ones are large, but 1 to 2 μB too high where those are about 2 μB or less. Plain r²SCAN also gives moments, small or large, to many metals that have no magnetic order."], "caution": "Some of these results are doubtful; see the notes after them.", "structure": {"cell": {"a": 3.265, "c": 6.788}, "sites": [["Sc", "2g", 0, 0, 0.2259], ["Fe", "1c", 0.5, 0.5, 0], ["Al", "1d", 0.5, 0.5, 0.5]], "relaxed_in": "r²SCAN", "starting_structure": "a calculated one from the Alexandria database"}, "values": {"magnetic_order": "antiferromagnetic", "kind_of_order_is_decided_in_this_method": false, "net_moment_μB_per_formula_unit": 0.0, "site_moments_μB": {"Sc": [0.29, -0.29], "Fe": [2.35, -2.35]}, "list_of_orders": [{"order": "parallel spins", "energy_meV_per_magnetic_atom": 0}, {"order": "the ground state's order (spins opposed in none of the Fe–Fe pairs at 3.30 Å, none at 4.66 Å, none at 6.59 Å and all at 6.62 Å)", "energy_meV_per_magnetic_atom": 6.7}, {"order": "spins opposed in 1/4 of the Fe–Fe pairs at 3.30 Å, half at 4.66 Å, half at 6.59 Å and all at 6.62 Å", "energy_meV_per_magnetic_atom": 78}, {"order": "spins opposed in half of the Fe–Fe pairs at 3.30 Å, all at 4.66 Å, none at 6.59 Å and all at 6.62 Å", "energy_meV_per_magnetic_atom": 95}, {"order": "spins opposed in all of the Fe–Fe pairs at 3.30 Å, none at 4.66 Å, none at 6.59 Å and none at 6.62 Å (1.3 μB on Fe)", "energy_meV_per_magnetic_atom": 128}]}, "ground_state": {"method": "r²SCAN", "program": "dft", "energy_above_hull_meV_per_atom": 78}, "notes_on_the_results": {"notes": ["By their coarse meshes of k-points, the list's energies can be several meV off.", "Learned potentials relaxed some other structures of this formula and put them higher, and DFT didn't calculate them, so one may still be lower.", "The magnetic order is undecided, since the lowest states are too close to rank with confidence. One of them has a net moment of 1.1 μB per formula unit, and the values are for another. Spins are parallel out to 6.53 Å, and opposed in all of the Fe–Fe pairs at 6.79 Å and in none at 7.30 Å. The spins form alternating (001) layers, 6.8 Å apart.", "This is the lowest state found from 14 collinear starts. The list's distances and energies, per Fe, are from rougher runs with fewer k-points, on the structure relaxed from parallel spins. With the two compared states relaxed and with the full k-points, this state lies 4.0 meV per Fe below parallel spins. The list leaves out further states, from +118 up.", "This order ends lower than in the list, after a relaxation that strains the crystal by up to 2.4%."]}}